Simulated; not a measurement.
{"formula": "Pd2ZrSn", "space_group": "Fm-3m", "property": "relaxed structure and ground state", "method": {"name": "LDA", "program": "dft", "in_general": "The crystal is relaxed with density functional theory in a plane-wave PAW code, using LDA, the local density approximation, with spin. DFT starts from a learned potential's guess (PET-MAD or PET-OMat) where that lies near the starting structure, and from the starting structure too where the guess goes far. A few collinear magnetic orders are tried wherever a moment survives, and the relaxation keeps the starting symmetry unless such an order lowers it. All this is at 0 K, for perfectly ordered crystals, without zero-point energy, spin–orbit coupling, a Hubbard U or long-range dispersion forces.", "caveats": ["Its PAW files were made for PBE, and in tests two programs' LDA formation energies typically differed by 0.01 eV per atom, and by 0.02 in oxides."]}, "values": {"volume_Å3_per_atom": 17.1, "density_g_per_cm3": 10.26, "formation_energy_eV_per_atom": -0.774, "band_gap_eV": 0.0, "magnetic_order": "none"}, "structure": {"cell": {"a": 6.492}, "sites": [["Pd", "8c", 0.25, 0.25, 0.25], ["Zr", "4a", 0, 0, 0], ["Sn", "4b", 0.5, 0.5, 0.5]], "relaxed_in": "LDA", "starting_structure": "a calculated one from the Materials Cloud three-dimensional crystals database, as copied in the data set Massive Atomic Diversity", "before_relaxation": {"space_group": "Fm-3m", "cell": {"a": 6.542}, "sites": [["Pd", "8c", 0.25, 0.25, 0.25], ["Zr", "4a", 0, 0, 0], ["Sn", "4b", 0.5, 0.5, 0.5]]}}, "notes_on_the_results": {"notes": ["Relaxed Pd₂ZrSn: space group Fm-3m, 4 atoms in the primitive cell, 17.10 Å³ per atom, 10.26 g/cm³", "Neighbours: Pd has 4 Zr at 2.81 Å, 4 Sn at 2.81 Å and 6 Pd at 3.25 Å. Zr has 8 Pd at 2.81 Å and 6 Sn at 3.25 Å. Sn has 8 Pd at 2.81 Å and 6 Zr at 3.25 Å.", "Formation energy: −0.774 eV per atom, from fcc Pd (space group Fm-3m), ω-Zr (space group P6/mmm; LDA puts this form 15 meV per atom lower than hcp Zr) and white Sn (space group I4_1/amd; LDA puts this form 18 meV per atom lower than grey Sn).", "Magnetism: no moments. No lower state came from starting with parallel or opposed spins.", "Band gap (LDA): none, so it is a metal. The density of states at the Fermi level, averaged over about 0.1 eV, is 0.43 per eV per atom."]}, "run_times": {"this_calculation": ["LDA single point, 7 runs: from 2 s (4 atoms, 5×5×5 k-mesh, spin-polarised) to 7 s (8 atoms, 256 k-points, spin-polarised, light settings) on 4 vCPUs (AMD EPYC), summing to 31 s.", "LDA relaxation, 2 runs (4 atoms, 4 steps): 4 s (8×8×8 k-mesh) and 8 s (15×15×15 k-mesh) on 4 vCPUs (AMD EPYC).", "LDA single point with band energies (4 atoms, 9×9×9 k-mesh, bands at 108 k-points): 4 s on 4 vCPUs (AMD EPYC).", "Together these used 3.1 vCPU-minutes."]}}